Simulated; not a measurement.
{"formula": "ZrOS", "space_group": "P2_13", "property": "core-level binding energy in X-ray photoemission", "of": {"line": "O 1s"}, "method": {"name": "HSE06 without the valence electrons' spin–orbit coupling, with a core electron taken out of one atom in a supercell of 48 atoms, and the valence electrons relaxed (ΔSCF)", "program": "dft", "known_error": "In our tests without moments, this calculation in HSE06 missed 25 measured lines of B to Ti by 0.45 eV on average, mostly on the low side."}, "notes": ["The hole leaves the supercell charged. The DFT code adds 0.33 eV for its periodic images, with the electrons' permittivity of 7.0 that it gives in r²SCAN.", "Counted from the valence band's top, an energy tells as much of that top as of the atom's charge, and a spectrum that is counted from the Fermi level would lie higher.", "The energies are the calculation's own, with no measured line to set their scale. In the supercell, the DFT code's search for a lower state of the electrons was off. Satellites, vibrations and surfaces are left out.", "The remaining notes are on the crystal's structure and ground state.", "The gap in r²SCAN is typically 20 to 30% too narrow, by our tests."], "values": {"binding_energy_from_the_valence_band_top_eV": 527.84, "counted_from": "the valence band's top"}, "structure": {"cell": {"a": 5.723}, "sites": [["Zr", "4a", 0.3212, 0.3212, 0.3212], ["O", "4a", 0.905, 0.905, 0.905], ["S", "4a", 0.5821, 0.5821, 0.5821]], "relaxed_in": "r²SCAN", "starting_structure": "a measured one from the Crystallography Open Database"}, "ground_state": {"method": "r²SCAN", "program": "dft", "energy_above_hull_meV_per_atom": 0, "magnetic_order": "none"}, "notes_on_the_results": {"notes": ["The same calculation in plain r²SCAN gives 528.91 eV. Part of that difference is the core's own, and alike in all of the element's crystals.", "The remaining notes are on the crystal's structure and ground state.", "An estimate puts this formula's other structure higher. It rests on a stored DFT result in the DFT code's r²SCAN+rVV10, shifted by a fit to the scale of the DFT code's r²SCAN. Only the shift depends on a structure that a learned potential relaxed."]}, "run_times": {"this_property": ["HSE06 single point (12 atoms, 32 k-points): 11 s on 16 vCPUs (AMD EPYC).", "r²SCAN DFPT permittivity and Born charges with their ground state (12 atoms, 5×5×5 k-mesh, 6×6×6 k-mesh for the field's response in a reduced basis): 94 s on 16 vCPUs (AMD EPYC).", "pydefect, image-charge correction: 2 s on 4 vCPUs (AMD EPYC).", "HSE06 ΔSCF core-level binding energy from a ground state and a spin-polarised core-hole run (48 atoms, 2×2×2 k-mesh): 8.1 min on 16 vCPUs (Intel Xeon).", "r²SCAN single point (12 atoms, 32 k-points): 5 s on 4 vCPUs (Intel Xeon).", "r²SCAN ΔSCF core-level binding energy from a ground state and a spin-polarised core-hole run (48 atoms, 2×2×2 k-mesh): 16 s on 16 vCPUs (AMD EPYC).", "Together these used 2.7 vCPU-hours."]}}